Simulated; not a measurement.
{"formula": "Pd2AgAu3", "space_group": "P4/mmm", "property": "relaxed structure and formation energy", "method": {"name": "r²SCAN", "program": "dft", "known_error": "On alloys and other crystals with few anions or none in our tests, it missed measured formation enthalpies by 0.05 eV per atom and volumes by 1.5% on average. Its competing phases and elements may have used any of our builds. Put on one zero, their energies agreed within 0.13 meV per atom in nine of ten, but about one magnetic run in fifty ended in another state."}, "notes": ["A learned potential took the relaxation's first steps, and DFT finished it. No distortion of lower symmetry was looked for, except any that an order of spins or orbitals brings, so the crystal may be unstable against one.", "The values with spin–orbit coupling rest on a further run, with no atom moved. All the others leave it out.", "The hull is built from a list of measured and predicted phases of these elements, in the same method. Most of those were relaxed by a learned potential and then loosely by DFT, which in a few left the potential's cell as it was.", "In our tests the cohesive energies of 22 transition metals missed by 0.4 eV per atom on average, and a compound carries its elements' errors in proportion.", "The states at the Fermi level are averaged over about 0.1 eV.", "A label such as Au1 counts that element's sites, in the structure's order.", "The formation energy is relative to fcc Pd (ferromagnetic in r²SCAN, unlike the real metal; the moments lower that metal by about 10 meV per Pd atom), fcc Ag and fcc Au."], "structure": {"cell": {"a": 2.881, "c": 11.958}, "sites": [["Pd", "2g", 0, 0, 0.3363], ["Ag", "1a", 0, 0, 0], ["Au", "1d", 0.5, 0.5, 0.5], ["Au", "2h", 0.5, 0.5, 0.1731]], "relaxed_in": "r²SCAN", "before_relaxation": {"source": "a calculated one from the Alexandria database", "space_group": "P4/mmm", "cell": {"a": 2.899, "c": 12.17}, "sites": [["Pd", "2g", 0, 0, 0.3362], ["Ag", "1a", 0, 0, 0], ["Au", "1d", 0.5, 0.5, 0.5], ["Au", "2h", 0.5, 0.5, 0.1731]]}}, "values": {"formation_energy_eV_per_atom": -0.104, "energy_above_hull_meV_per_atom": 22, "cohesive_energy_eV_per_atom": 3.66, "band_gap_eV": 0.0, "states_at_fermi_level_per_eV_per_atom": 0.4, "unenhanced_sommerfeld_coefficient_mJ_per_K2_per_mol_of_atoms": 0.93, "density_g_per_cm3": 15.26, "volume_Å3_per_atom": 16.54, "magnetic_order": "none", "formation_energy_with_spin_orbit_eV_per_atom": -0.112, "band_gap_with_spin_orbit_eV": 0.0, "states_at_fermi_level_with_spin_orbit_per_eV_per_atom": 0.4, "dimensions_of_bonding": 3, "is_polar": false, "nearest_neighbours_Å": {"Pd–Au": 2.82, "Ag–Ag": 2.88}, "neighbours": {"Pd": "8 Au (4 at 2.82 and 4 at 2.83 Å) and 4 Pd at 2.88 Å [cuboctahedron]", "Ag": "4 Ag at 2.88 Å and 8 Au at 2.90 Å [cuboctahedron]", "Au1": "8 Pd at 2.83 Å and 4 Au at 2.88 Å [cuboctahedron]", "Au2": "4 Pd at 2.82 Å, 4 Au at 2.88 Å and 4 Ag at 2.90 Å [cuboctahedron]"}, "lowest_mixture_of_other_formulas": [{"formula": "PdAgAu2", "space_group": "P4/mmm", "share_of_atoms": 0.667, "formation_energy_eV_per_atom": -0.122, "structure_is_from": "Alexandria"}, {"formula": "PdAu", "space_group": "I4_1/amd", "share_of_atoms": 0.333, "formation_energy_eV_per_atom": -0.111, "structure_is_from": "our own calculations"}], "energy_above_that_mixture_meV_per_atom": 14}, "notes_on_the_results": {"notes": ["The crystal lies 22 meV per atom above another structure of this formula, one from Alexandria in space group Fddd. That structure has a formation energy of −0.126 eV per atom and 16.5 Å³ per atom, and is listed with 12 atoms in its primitive cell. On its own mesh of k-points, that structure's gap is zero in r²SCAN.", "No lower state came from starting with parallel spins."]}, "run_times": {"relaxation_and_ground_state": ["The learned potential PET-MAD, first guess at the structure, which DFT may not use (6 atoms): 12 s on 4 vCPUs (AMD EPYC).", "r²SCAN single point, 5 runs (6 atoms): from 7 s (324 k-points, light settings) to 12 s (324 k-points, spin-polarised, light settings) on 4 vCPUs, summing to 48 s.", "r²SCAN relaxation (6 atoms, 392 k-points, 6 steps): 16 s on 4 vCPUs (AMD EPYC).", "r²SCAN relaxation (6 atoms, 864 k-points, 7 steps): 11 s on 16 vCPUs (AMD EPYC).", "r²SCAN single point with band energies (6 atoms, 484 k-points, bands at 207 k-points): 22 s on 4 vCPUs (AMD EPYC).", "r²SCAN single point with density of states (6 atoms, 200 k-points, 1,600-point k-mesh for the density of states): 18 s on 4 vCPUs (Intel Xeon).", "r²SCAN+SOC single point with density of states (6 atoms, 200 k-points, 1,600-point k-mesh for the density of states): 10 s on 16 vCPUs (AMD EPYC).", "Together these used 13 vCPU-minutes."]}}